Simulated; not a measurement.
{"formula": "(NH4)2SnF6", "space_group": "P-3m1", "property": "band gap", "method": {"name": "HSE06, without phonons or spin–orbit coupling, but for the values that name the coupling", "program": "dft", "known_error": "In our tests on crystals of molecules or rare-gas atoms, HSE06's gap was 2 to 4.6 eV narrower than our G₀W₀'s and 3.8 narrower than one measured band gap, though 0.3 above one edge of absorption."}, "notes": ["The change that spin–orbit coupling makes to the gap is from HSE06 made self-consistent with it."], "values": {"band_gap_eV": 7.85, "gap_type": "direct", "valence_top_at": "Γ", "conduction_bottom_at": "Γ", "least_direct_gap_eV": 7.85, "band_gap_with_spin_orbit_eV": 7.85, "least_direct_gap_with_spin_orbit_eV": 7.85}, "structure": {"cell": {"a": 5.974, "c": 4.67}, "sites": [["N", "2d", "1/3", "2/3", 0.3037], ["H", "2d", "1/3", "2/3", 0.0847], ["H", "6i", 0.2409, 0.7591, 0.3816], ["Sn", "1a", 0, 0, 0], ["F", "6i", 0.1579, 0.8421, 0.7634]], "relaxed_in": "r²SCAN+rVV10", "starting_structure": "a calculated one from the Materials Project"}, "ground_state": {"method": "r²SCAN+rVV10", "program": "dft", "energy_above_hull_meV_per_atom": 0, "band_gap_eV": 6.32, "band_gap_with_spin_orbit_eV": 6.32, "magnetic_order": "none"}, "run_times": {"this_property": ["HSE06 single point with band energies (17 atoms, 48 k-points, bands at 1 k-point): 10 s on 16 vCPUs (AMD EPYC).", "HSE06 single point (17 atoms, 36 k-points): 7 s on 16 vCPUs (AMD EPYC).", "HSE06+SOC single point (17 atoms, 36 k-points): 33 s on 16 vCPUs (AMD EPYC).", "Together these used 13 vCPU-minutes."]}}